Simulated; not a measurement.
{"formula": "Zr5Sn2C3", "space_group": "R-3m", "property": "surface energy and work function", "of": {"face": "(0 0 0 1)", "terminations": ["Zr, with C at 1.24 Å beneath it as cut", "Sn, with Zr at 2.42 Å and C at 3.59 Å beneath it as cut"]}, "method": {"name": "r²SCAN on a slab", "program": "dft", "known_error": "In our r²SCAN tests, work functions were 0.2 eV too low on average and up to 0.7 (37 faces of 16 crystals), and five elements' mean surface energies within 21% of measurement; compounds' are untested."}, "notes": ["The surface stress is rough: in our test on one face of a metal, it went from 0.8 to 1.9 N/m with the mesh and the thickness.", "The cut breaks 30.4 Zr–Sn (3.11 Å) bonds per nm², for the two new faces together.", "The slab's two sides differ, so its energy and stress are their means, and any pair of numbers is in the order of the terminations.", "The slab is bare and stoichiometric. A learned potential (PET-OMat) chose its cut and starting positions, from which r²SCAN relaxed it, with its middle held. A reconstruction may have been missed, and no other thickness was tried.", "The values leave out spin–orbit coupling."], "values": {"mean_surface_energy_J_per_m2": 1.95, "work_function_eV": [4.48, 5.15], "mean_tensile_surface_stress_averaged_over_directions_N_per_m": 2.4, "outer_atoms_move_out_from_slab_middle_A": [{"Zr": 0.0}, {"Sn": 0.18}]}, "structure": {"cell": {"a": 3.376, "c": 51.924}, "sites": [["Zr", "3a", 0, 0, 0], ["Zr", "6c", 0, 0, 0.1905], ["Zr", "6c", 0, 0, 0.2838], ["Sn", "6c", 0, 0, 0.0961], ["C", "3b", 0, 0, 0.5], ["C", "6c", 0, 0, 0.3603]], "relaxed_in": "r²SCAN", "starting_structure": "a calculated one, made by putting other elements into a structure from the Materials Project or the Crystallography Open Database and relaxing it with the learned potential PET-OMat", "slab": {"atoms": 10, "thickness_A": 17.3, "surface_cell": {"a": 3.38, "b": 3.38, "gamma": 120.0}}}, "ground_state": {"method": "r²SCAN", "program": "dft", "energy_above_hull_meV_per_atom": 0, "magnetic_order": "none"}, "notes_on_the_results": {"notes": ["Another cut of this face gives 1.95 J/m², as the mean of its two sides."]}, "run_times": {"this_property": ["The learned potential PET-OMat, first guess at the structure, which DFT may not use (10 atoms): 7 s on 4 vCPUs (Intel Xeon).", "The learned potential PET-OMat, screening and relaxations of candidate slabs, 3 runs (at most 112 atoms): from 51 s (1 face) to 4.8 min (14 faces) on 16 vCPUs, summing to 6.5 min.", "r²SCAN relaxation in a fixed cell, 2 runs (10 atoms, 121 k-points, cell with vacuum, 4 steps): 14 to 20 s each on 4 vCPUs (Intel Xeon 6975P-C).", "r²SCAN relaxation in a fixed cell (40 atoms, 33 k-points, cell with vacuum, 6 steps): 41 s on 16 vCPUs (AMD EPYC).", "r²SCAN single point, 6 runs: from 15 s (10 atoms, 256 k-points, cell with vacuum) to 4.0 min (40 atoms, 64 k-points, cell with vacuum) on 4 vCPUs, summing to 11 min.", "r²SCAN relaxation in a fixed cell (40 atoms, 33 k-points, cell with vacuum, 5 steps): 1.7 min on 16 vCPUs (AMD EPYC).", "r²SCAN single point (40 atoms, 64 k-points, cell with vacuum): 1.9 min on 16 vCPUs (AMD EPYC).", "Together these used 3.7 vCPU-hours.", "These runs were for 4 cuts of its faces together."]}}